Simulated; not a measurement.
{"kind": "a ferroelectric domain wall in a random alloy", "material": "Al₀.₅₇₄Zn₀.₂₁₃Hf₀.₂₁₃N", "phase": "wurtzite (P6₃mc), whose non-polar parent has flat hexagonal layers. That phase is assumed, and needn't be the stable one, nor switch in practice", "condition": "on its own relaxed lattice", "wall": "180° wall on (10-10), the zigzag inversion boundary IDB*", "method": "Plane-wave PAW DFT at 0 K, with no applied field and no zero-point energy, in the DFT code, whose builds are named with the runs below. The main method is r²SCAN+rVV10, on whose forces the structures were relaxed. The periodic cell has 216 sites and two walls, and is 25 Å long. It holds one random arrangement (number 1), with the guests spread evenly over the planes, and its lattice is the single domain's, relaxed in the host's shape. The wall's energy is the mean of four walls, from two cells in which the domains have changed places, so that the alloy's local preference for either domain cancels. One wall was then put at four places, 2.8 Å apart, which climbing elastic bands join, with the wall held flat, so that all the rows of atoms in one plane reverse together. A wall that moves row by row meets lower barriers. The learned potential PET-MAD proposed starts and steps. It relaxed 6 shaken copies of each single domain, 11 of each place of the wall and several starting paths for each band, and DFT tried the lowest. A copy of a single domain in which a row had reversed wasn't counted, though in a rich alloy one can be lower. The values in r²SCAN, PBEsol, LDA and HSE06 are single points on the main method's structures, stretched as each one's lattice of the pure host is, which tend to agree better than separate relaxations would. In a rich alloy the pure host's stretch leaves the other methods under stress. The DFT code's energies are on a shifted 2×2×1 k-mesh, at a cutoff of 540 eV (510 in HSE06). Its search for lower electronic states was on for each of those points, which were closed shells, without spin.", "numerical_checks": "One arrangement in a small cell is only a sample. Along one series of AlScN the wall's energy strayed from a smooth trend by up to about 20%. Barriers hold only for the cell that is named, since in AlN eight lone defects' effects on one changed by 100% of their mean size, on average, in a cell of twice the area.", "series": ["The 180° wall on (10-10), the zigzag inversion boundary IDB*, in AlN alloyed with Zn and Hf in the ratio 1:1, in arrangement 1, changing the share of its Al that is replaced", "The 180° wall on (10-10), the zigzag inversion boundary IDB*, in AlN with about 42% of its Al replaced, in arrangement 1, changing the guests"], "lab_check": "No measured barrier or binding energy was found, nor any directly measured wall energy, so those are unchecked. The main method met five of six marks on walls' structure and gap, which were set beforehand. At GaN's (10-10) wall one domain's Ga layers lie 7.5 pm along c from the other's N layers, against a measured 8 ± 1 (7% less), and the wall expands by 4.7 pm, against 0 ± 4, which is the miss (1.7% of the planes' spacing; Labat et al., doi:10.1021/acsnano.5b03857). That plane is lower than (11-20), as is seen. The gap there is unchanged within 0.4%, where luminescence suggests a fall of 0.55% (arXiv:1607.04036). That met its mark only barely, so small changes of a gap shouldn't be trusted. In GaN with 31% Sc, the steps between facing columns are 2% larger for the metals, and 15% smaller for N, than those imaged in a film that its authors modelled at that share (arXiv:2312.08645).", "wall_energy_mJ_per_m2": {"r²SCAN+rVV10": 204, "r²SCAN": 194, "PBEsol": 191, "LDA": 203, "HSE06": 187}, "mean_barrier_of_the_three_steps_in_both_directions_mJ_per_m2": {"r²SCAN+rVV10": 286, "r²SCAN": 285, "PBEsol": 257, "LDA": 269, "HSE06": 280}, "agreement": "The methods agree on the sign of the wall's energy, and span 8% of the largest value. The methods agree on the sign of the mean barrier to one step of the wall, and span 10% of the largest value.", "frame": "The wall lies in the xy plane, with the domain A above it and B below, and a step moves it upwards, so that B grows. From the non-polar parent, A's cations are shifted against its anions towards +x, and B's towards −x, and at a 90° wall both towards +z as well. A row is a line of atoms along x.", "steps": [{"band": 1, "cations_in_the_rows_that_reverse": {"Hf": 3, "Al": 7, "Zn": 2}, "barrier_upwards_and_downwards_eV": {"r²SCAN+rVV10": [1.647, 1.989], "r²SCAN": [1.659, 1.99], "PBEsol": [1.45, 1.789], "LDA": [1.492, 1.834], "HSE06": [1.624, 1.945]}}, {"band": 2, "cations_in_the_rows_that_reverse": {"Al": 7, "Zn": 4, "Hf": 3}, "barrier_upwards_and_downwards_eV": {"r²SCAN+rVV10": [1.766, 1.614], "r²SCAN": [1.761, 1.616], "PBEsol": [1.607, 1.467], "LDA": [1.658, 1.524], "HSE06": [1.727, 1.61]}}, {"band": 3, "cations_in_the_rows_that_reverse": {"Al": 7, "Zn": 3, "Hf": 2}, "barrier_upwards_and_downwards_eV": {"r²SCAN+rVV10": [1.525, 2.037], "r²SCAN": [1.511, 2.024], "PBEsol": [1.366, 1.872], "LDA": [1.421, 1.935], "HSE06": [1.477, 1.973]}}], "in_r²SCAN+rVV10": {"lattice_Å": {"a": 3.242, "c": 5.082}, "shift_between_the_domains_as_a_share_of_the_pure_host's": 0.973, "wall's_area_in_the_cell_Å2": 98.9, "pure_host's_wall_energy_mJ_per_m2": 257, "bonds_and_charges": {"about": "An ion's neighbours are the counter-ions within 1.27 times the mean of its three shortest bonds.", "in_a_single_domain": {"Al": {"ions_by_number_of_neighbours": {"4": 62}, "shortest_mean_longest_bond_Å": [1.81, 1.906, 2.015], "least_and_most_Bader_charge": [2.49, 2.5]}, "N": {"least_and_most_Bader_charge": [-2.49, -1.68]}, "Zn": {"ions_by_number_of_neighbours": {"4": 23}, "shortest_mean_longest_bond_Å": [1.943, 2.05, 2.196], "least_and_most_Bader_charge": [1.08, 1.11]}, "Hf": {"ions_by_number_of_neighbours": {"4": 22, "5": 1}, "shortest_mean_longest_bond_Å": [1.931, 2.05, 2.437], "least_and_most_Bader_charge": [2.28, 2.37]}}, "within_2.9_Å_of_the_walls": {"Al": {"ions_by_number_of_neighbours": {"4": 27}, "shortest_mean_longest_bond_Å": [1.788, 1.904, 2.034], "least_and_most_Bader_charge": [2.48, 2.5]}, "N": {"least_and_most_Bader_charge": [-2.5, -1.68]}, "Zn": {"ions_by_number_of_neighbours": {"3": 1, "4": 9}, "shortest_mean_longest_bond_Å": [1.936, 2.038, 2.24], "least_and_most_Bader_charge": [1.05, 1.12]}, "Hf": {"ions_by_number_of_neighbours": {"4": 10, "5": 1}, "shortest_mean_longest_bond_Å": [1.946, 2.053, 2.303], "least_and_most_Bader_charge": [2.3, 2.38]}}}}, "gap_on_the_k-mesh,_which_misses_Γ,_in_a_single_domain_and_with_the_walls_eV": {"r²SCAN+rVV10": [2.62, 2.27], "HSE06": [3.46, 3.12]}, "structure_in_r²SCAN+rVV10": {"about": "The atoms within 2.9 Å of the plane where the domains were joined, in Å.", "cell": [[10.165, 0.0, 0.0], [0.0, 9.727, 0.0], [-0.14, 1.532, 25.36]], "atoms": ["Hf -0.240 6.387 -1.858", "N 2.797 6.577 -1.844", "Al -0.289 0.072 -1.960", "N 2.679 -0.140 -1.968", "Al -0.383 3.238 -1.921", "N 2.926 3.350 -2.045", "Al 4.738 6.415 -1.886", "N 7.866 6.357 -1.976", "Zn 4.731 0.118 -1.979", "N 7.999 0.168 -1.820", "Al 4.811 3.295 -1.966", "N 7.883 3.262 -1.905", "Al 2.214 8.122 -0.977", "N 0.195 8.157 -0.865", "Hf 2.326 1.676 -1.061", "N 0.278 1.662 -1.183", "Zn 2.327 4.812 -0.897", "N 0.089 4.735 -0.834", "Hf 7.351 8.180 -1.079", "N 5.321 8.014 -1.058", "Al 7.269 1.706 -0.975", "N 5.362 1.756 -1.060", "Al 7.257 4.773 -1.023", "N 5.339 4.889 -1.002", "Al 0.394 8.088 1.035", "N 2.424 8.047 0.924", "Zn 0.169 1.725 0.912", "N 2.277 1.760 0.931", "Al 0.396 4.808 1.034", "N 2.234 4.948 1.032", "Hf 5.132 8.171 0.980", "N 7.279 8.264 1.002", "Zn 5.398 1.715 0.929", "N 7.584 1.651 0.915", "Al 5.367 4.816 0.892", "N 7.329 4.787 0.889", "Hf 2.665 9.886 1.967", "N -0.159 9.612 1.945", "Zn 2.850 3.349 2.018", "N -0.308 3.380 1.980", "Al 2.862 6.377 1.903", "N -0.222 6.502 1.883", "Al 8.057 9.856 1.882", "N 4.676 9.854 1.950", "Al 7.994 3.219 1.855", "N 4.858 3.364 1.834", "Hf 7.895 6.472 1.887", "N 4.830 6.376 1.908"]}, "run_times": ["r²SCAN+rVV10 relaxation of the unit cell, with starts or steps proposed by the learned potential PET-MAD, and its Berry phases (4 atoms): 26 s on 8 vCPUs (AMD EPYC).", "r²SCAN+rVV10 relaxations and elastic bands of a clean wall in the DFT code, with starts or steps proposed by the learned potential PET-MAD (36 atoms): 259 s on 8 vCPUs (AMD EPYC).", "r²SCAN+rVV10 single points, with a search for lower electronic states (36 atoms): 39 s on 8 vCPUs (AMD EPYC).", "r²SCAN+rVV10 relaxations of the alloy's two single domains, in the DFT code, with starts or steps proposed by the learned potential PET-MAD (216 atoms): 619 s on 16 vCPUs (Intel Xeon).", "r²SCAN+rVV10 relaxations of the alloy with the wall at one place, in the DFT code, with starts or steps proposed by the learned potential PET-MAD, 5 runs (216 atoms): 363 to 515 s each on 16 vCPUs (AMD EPYC, Intel Xeon).", "r²SCAN+rVV10 elastic bands of one step of the wall, in the DFT code, with starts or steps proposed by the learned potential PET-MAD, 3 runs (216 atoms): 2,234 to 3,308 s each on 16 vCPUs (Intel Xeon).", "r²SCAN+rVV10 single points, with a search for lower electronic states (216 atoms): 1,711 s on 16 vCPUs (AMD EPYC).", "r²SCAN relaxation of the unit cell, with starts or steps proposed by the learned potential PET-MAD, and its Berry phases (4 atoms): 22 s on 8 vCPUs (AMD EPYC).", "r²SCAN single points, with a search for lower electronic states (216 atoms): 1,392 s on 16 vCPUs (AMD EPYC).", "PBEsol relaxation of the unit cell, with starts or steps proposed by the learned potential PET-MAD, and its Berry phases (4 atoms): 20 s on 8 vCPUs (AMD EPYC).", "PBEsol single points, with a search for lower electronic states (216 atoms): 415 s on 16 vCPUs (AMD EPYC).", "LDA relaxation of the unit cell, with starts or steps proposed by the learned potential PET-MAD, and its Berry phases (4 atoms): 17 s on 8 vCPUs (AMD EPYC).", "LDA single points, with a search for lower electronic states (216 atoms): 1,959 s on 16 vCPUs (Intel Xeon).", "HSE06 relaxation of the unit cell, with starts or steps proposed by the learned potential PET-MAD (4 atoms): 19 s on 8 vCPUs (AMD EPYC).", "HSE06 single points, with a search for lower electronic states (216 atoms): 11,400 s on 16 vCPUs (AMD EPYC)."]}